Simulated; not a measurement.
{"formula": "SrPb2MgCl8", "space_group": "P2/m", "property": "effective masses", "method": {"name": "r²SCAN+rVV10 without spin–orbit coupling or phonons, as the bare bands' conductivity masses, averaged over each edge's carriers at 300 K", "program": "The DFT code and BoltzTraP2 26.3.1", "known_error": "Without spin–orbit coupling, masses in compounds of Tl, Pb, Bi, Po or At can be far off, and in our tests on two lead chalcogenides were about four times the measured ones or more."}, "notes": ["A carrier's mass is the harmonic mean over directions.", "The distance to the next band is the least at one k-point, among the states within 0.1 eV of the edge.", "Spin–orbit coupling on its heavy atoms can change the masses markedly.", "Coordinates of k are in the reciprocal axes of the conventional cell.", "The remaining notes are on the crystal's structure and ground state.", "Without spin–orbit coupling, the gap in r²SCAN+rVV10 of a halide of Tl or Pb is typically about 10% too narrow.", "With spin–orbit coupling a gap in r²SCAN+rVV10 is usually too narrow, so it needn't be nearer the real one than the gap without."], "values": {"electron_mass_mₑ": 0.81, "electron_masses_by_direction_mₑ": {"along b": 0.42, "at 11° from c": 0.9, "at 11° from the normal to the bc plane": 5.7}, "electron_density_of_states_mass_mₑ": 1.7, "effective_density_of_conduction_states_at_300_K_per_cm3": 5.4e+19, "conduction_bottom_at": "zone-boundary point k = (0.5, 0, 0)", "distance_to_the_next_conduction_band_eV": 0.25, "hole_mass_mₑ": 1.3, "hole_masses_by_direction_mₑ": {"at 20° from [101]": 0.63, "at 22° from [10−1]": 1.9, "along b": 4.6}, "hole_density_of_states_mass_mₑ": 1.7, "effective_density_of_valence_states_at_300_K_per_cm3": 5.6e+19, "valence_top_at": "zone-boundary point k = (0.5, 0, 0)", "distance_to_the_next_valence_band_eV": 0.13}, "structure": {"cell": {"a": 6.307, "b": 8.394, "c": 6.526, "beta": 90.26}, "sites": [["Sr", "1a", 0, 0, 0], ["Pb", "2l", 0.5, 0.2653, 0.5], ["Mg", "1b", 0, 0.5, 0], ["Cl", "2m", 0.2531, 0, 0.6389], ["Cl", "2n", 0.2211, 0.5, 0.6781], ["Cl", "4o", 0.2315, 0.279, 0.1402]], "relaxed_in": "r²SCAN+rVV10", "starting_structure": "a calculated one from the Alexandria database"}, "ground_state": {"method": "r²SCAN+rVV10", "program": "dft", "energy_above_hull_meV_per_atom": 77, "magnetic_order": "none"}, "run_times": {"this_property": ["r²SCAN+rVV10 single point with band energies, 6 runs (12 atoms, 36 k-points): from 8 s (bands at 52 k-points) to 35 s (bands at 320 k-points) on 16 vCPUs (Intel Xeon), summing to 1.9 min.", "r²SCAN+rVV10 single point with band energies (12 atoms, 36 k-points, bands at 1 k-point): 13 s on 4 vCPUs (Intel Xeon).", "BoltzTraP2, band interpolation and Boltzmann transport (12 atoms, 4 bands, 812 irreducible k-points): 21 s on 4 vCPUs (Intel Xeon).", "Together these used 33 vCPU-minutes."]}}